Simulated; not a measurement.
{"formula": "CsPb2PdBr8", "space_group": "P-1", "property": "relaxed structure and formation energy", "method": {"name": "r²SCAN+rVV10", "program": "dft"}, "notes": ["A learned potential took the relaxation's first steps, and DFT finished it. No distortion of lower symmetry was looked for, except any that an order of spins or orbitals brings, so the crystal may be unstable against one.", "The values with spin–orbit coupling rest on a further run, with no atom moved and the spins started along c. All the others leave it out. In our tests on four compounds of Pb, formation energies lay 0.12 eV per atom below measured enthalpies on average without the coupling, and 0.03 below with it.", "The hull is built from a list of measured and predicted phases of these elements, in the same method. Most of those were relaxed by a learned potential and then loosely by DFT, which in a few left the potential's cell as it was.", "In our tests the cohesive energies of 22 transition metals missed by 0.4 eV per atom on average, and a compound carries its elements' errors in proportion.", "Without spin–orbit coupling, which lowers free atoms of Tl, Pb, Bi and Po, the cohesive energy is too high.", "A label such as Br1 counts that element's sites, in the structure's order.", "The formation energy is relative to bcc Cs, fcc Pb, fcc Pd (ferromagnetic in r²SCAN+rVV10, unlike the real metal; the moments lower that metal by about 10 meV per Pd atom) and solid Br₂.", "Our list of phases has no other structure of this formula, so none was compared.", "Its gap is called direct or indirect in the zone of the magnetic cell, which is twice as large as the crystal's primitive cell and folds its bands.", "Without a U, the gap in r²SCAN+rVV10 of a compound with moments on an open d shell can be several times too narrow.", "r²SCAN+rVV10 can choose the wrong magnetic order, or give one to a crystal that really has none."], "structure": {"cell": {"a": 6.77, "b": 6.95, "c": 8.974, "alpha": 67.77, "beta": 86.78, "gamma": 78.54}, "sites": [["Cs", "1a", 0, 0, 0], ["Pb", "2i", 0.4864, 0.6273, 0.7215], ["Pd", "1b", 0, 0, 0.5], ["Br", "2i", 0.0302, 0.675, 0.7549], ["Br", "2i", 0.2721, 0.1098, 0.6015], ["Br", "2i", 0.2744, 0.7488, 0.3776], ["Br", "2i", 0.4441, 0.2504, 0.0085]], "relaxed_in": "r²SCAN+rVV10", "before_relaxation": {"source": "a calculated one from the Alexandria database", "space_group": "P-1", "cell": {"a": 7.154, "b": 7.338, "c": 9.123, "alpha": 66.67, "beta": 85.1, "gamma": 74.97}, "sites": [["Cs", "1a", 0, 0, 0], ["Pb", "2i", 0.4783, 0.6282, 0.7216], ["Pd", "1b", 0, 0, 0.5], ["Br", "2i", 0.0476, 0.6881, 0.7581], ["Br", "2i", 0.2603, 0.1064, 0.588], ["Br", "2i", 0.2856, 0.7515, 0.3788], ["Br", "2i", 0.4542, 0.2548, 0.0129]]}}, "values": {"formation_energy_eV_per_atom": -0.974, "energy_above_hull_meV_per_atom": 51, "cohesive_energy_eV_per_atom": 2.91, "band_gap_eV": 0.61, "gap_is_direct": false, "least_direct_gap_eV": 0.73, "density_g_per_cm3": 5.61, "volume_Å3_per_atom": 31.91, "magnetic_order": "antiferromagnetic", "kind_of_order_is_decided_in_this_method": true, "net_moment_μB_per_formula_unit": 0.0, "formation_energy_with_spin_orbit_eV_per_atom": -0.926, "band_gap_with_spin_orbit_eV": 0.58, "dimensions_of_bonding": 3, "is_polar": false, "nearest_neighbours_Å": {"Pd–Br": 2.47, "Pb–Br": 2.94, "Cs–Br": 3.6}, "neighbours": {"Cs": "12 Br (10 at 3.60 to 3.83 and 2 at 4.41 Å)", "Pb": "7 Br at 2.94 to 3.33 Å [1 more Br at 3.80 Å]", "Pd": "6 Br (2 at 2.47, 2 at 2.52 and 2 at 2.76 Å) [PdBr₆ octahedron, uneven bonds, angles 85 to 95°]", "Br1": "1 Pd at 2.52 Å, 1 Pb at 3.05 Å (Pd–Br–Pb 87°) and 2 Cs at 3.68 and 4.41 Å", "Br2": "1 Pd at 2.47 Å, 2 Pb at 3.17 and 3.33 Å and 1 Cs at 3.81 Å", "Br3": "1 Pd at 2.76 Å, 2 Pb at 3.19 and 3.22 Å and 1 Cs at 3.60 Å", "Br4": "2 Pb at 2.94 and 2.95 Å (104° apart) and 2 Cs at 3.78 and 3.83 Å"}, "shortest_distances_of_other_pairs_Å": {"Pb–Pd": 3.87}, "lowest_mixture_of_other_formulas": [{"formula": "PbBr2", "space_group": "Pnma", "share_of_atoms": 0.5, "formation_energy_eV_per_atom": -1.055, "structure_is_from": "the Materials Project"}, {"formula": "Cs2PdBr6", "space_group": "Fm-3m", "share_of_atoms": 0.375, "formation_energy_eV_per_atom": -1.194, "structure_is_from": "the Materials Project"}, {"formula": "PdBr2", "space_group": "P2_1/c", "share_of_atoms": 0.125, "formation_energy_eV_per_atom": -0.4, "structure_is_by_analogy": true}], "energy_above_that_mixture_meV_per_atom": 51}, "notes_on_the_results": {"notes": ["Through its 7 Br, Pb shares a face with 1 Pd, edges with 3 Pb, and corners with 2 Pd. Through its 6 Br, Pd shares faces with 2 Pb, and corners with 4 Pb. That count leaves out Cs.", "Spin–orbit coupling changes the gap by at most a third, and on average narrows the direct gaps by under a third of the least one, so the bands are taken not to be inverted by it."], "on_the_method": {"known_error": "On compounds with a large volume per atom in our tests, it missed measured formation enthalpies by 0.06 eV per atom and volumes by 1.7% on average. Its competing phases and elements may have used any of our builds. Put on one zero, their energies agreed within 0.13 meV per atom in nine of ten, but about one magnetic run in fifty ended in another state."}}, "run_times": {"relaxation_and_ground_state": ["The learned potential PET-MAD, first guess at the structure, which DFT may not use (12 atoms): 13 s on 4 vCPUs (Intel Xeon).", "r²SCAN+rVV10 single point, 24 runs: from 6 s (12 atoms, 48 k-points, spin-polarised, light settings) to 31 s (24 atoms, 60 k-points, spin-polarised) on 16 vCPUs, summing to 7.0 min.", "r²SCAN+rVV10 relaxation (12 atoms, 48 k-points, spin-polarised, 8 steps): 26 s on 16 vCPUs (Intel Xeon).", "r²SCAN+rVV10 single point with band energies, 4 runs (24 atoms, spin-polarised): from 19 s (18 k-points, bands at 12 k-points) to 2.4 min (60 k-points, bands at 96 k-points) on 16 vCPUs (Intel Xeon), summing to 4.8 min.", "r²SCAN+rVV10+SOC single point with band energies, 2 runs (24 atoms, 18 k-points): 61 s (with a search for the band edges over many further k-points) and 1.8 min (bands at 12 k-points) on 16 vCPUs (Intel Xeon).", "Together these used 4.0 vCPU-hours."]}}